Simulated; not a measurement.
{"formula": "AlAs", "space_group": "F-43m", "property": "Seebeck coefficient against doping and temperature", "of": {"carriers": "electrons"}, "method": {"name": "Boltzmann equation at a constant relaxation time, on r²SCAN's bands with spin–orbit coupling", "program": "The DFT code and BoltzTraP2 26.3.1", "known_error": "In our only tests with gaps over 1 eV in r²SCAN, on three oxides and TiCoSb, whose gaps reach 2.2 eV, it fell short of all 14 measured coefficients, typically by a third."}, "notes": ["BoltzTraP2 interpolated the bands from 156 k-points that symmetry leaves distinct, and misses further points near the edges by about 1 meV.", "Each mass is that of one parabolic band with as many electrons and the same conductivity or Seebeck coefficient.", "While one sign of carrier conducts, the coefficient depends on how the relaxation time changes with energy, and not on its length. The second set of values has scattering in proportion to the density of states, which in doped crystals missed measurements by more, nearly always falling short, and sometimes had the wrong sign.", "Doping only moves the Fermi level in the static crystal's bands, which is crude at 10²¹ per cm³. Phonon drag and polarons are left out, and whether the crystal can be so doped or so heated isn't calculated.", "The remaining notes are on the crystal's structure and ground state.", "The gap in r²SCAN is typically 20 to 30% too narrow, by our tests."], "caution": "Some of these results are doubtful; see the notes after them.", "structure": {"cell": {"a": 5.678}, "sites": [["Al", "4a", 0, 0, 0], ["As", "4c", 0.25, 0.25, 0.25]], "relaxed_in": "r²SCAN", "starting_structure": "a measured one from the Crystallography Open Database"}, "values": {"net_doping_per_cm3": [1e+18, 1e+19, 1e+20, 1e+21], "seebeck_coefficient_microvolt_per_K": {"300 K": [-458, -264, -100, -28], "600 K": [-550, -354, -170, -57], "900 K": [-608, -410, -221, -85]}, "seebeck_coefficient_with_scattering_by_density_of_states_microvolt_per_K": {"300 K": [-407, -216, -66, -12], "600 K": [-497, -301, -123, -25], "900 K": [-550, -353, -166, -40]}, "conductivity_over_relaxation_time_1e18_per_ohm_m_s": {"300 K": [0.085, 0.85, 8.1, 66], "600 K": [0.081, 0.8, 7.8, 66], "900 K": [0.077, 0.77, 7.5, 65]}, "undoped_seebeck_coefficient_microvolt_per_K": {"900 K": -307}, "undoped_seebeck_coefficient_with_scattering_by_density_of_states_microvolt_per_K": {"900 K": -618}, "undoped_conductivity_over_relaxation_time_1e18_per_ohm_m_s": {"900 K": 0.00024}, "undoped_carriers_of_each_sign_per_cm3": {"900 K": 2000000000000000.0}, "fermi_level_above_the_conduction_band_bottom_eV": {"300 K": [-0.07, -0.01, 0.09, 0.41], "600 K": [-0.2, -0.08, 0.07, 0.4], "900 K": [-0.35, -0.17, 0.03, 0.39]}, "conductivity_mass_in_electron_masses": {"300 K": [0.33, 0.33, 0.35, 0.43], "600 K": [0.35, 0.35, 0.36, 0.43], "900 K": [0.37, 0.37, 0.38, 0.43]}, "seebeck_mass_in_electron_masses": {"300 K": [0.76, 0.76, 0.77, 0.95], "600 K": [0.78, 0.78, 0.79, 0.96], "900 K": [0.81, 0.81, 0.82, 0.99]}, "highest_power_factor_over_relaxation_time_1e10_W_per_m_K2_s": {"300 K": 8.4, "600 K": 23, "900 K": 47}, "doping_at_that_power_factor_per_cm3": {"300 K": 6e+19, "600 K": 2e+20, "900 K": 1e+21}, "seebeck_coefficient_at_that_power_factor_microvolt_per_K": {"300 K": -134, "600 K": -129, "900 K": -85}, "with_a_coefficient_of_at_least_100_microvolt_per_K": {"highest_power_factor_over_relaxation_time_1e10_W_per_m_K2_s": {"900 K": 46}, "doping_at_that_power_factor_per_cm3": {"900 K": 7e+20}, "seebeck_coefficient_at_that_power_factor_microvolt_per_K": {"900 K": -100}}, "gap_of_these_bands_eV": 1.72}, "ground_state": {"method": "r²SCAN", "program": "dft", "energy_above_hull_meV_per_atom": 0, "magnetic_order": "none"}, "notes_on_the_results": {"notes": ["The bands have a gap of 1.72 eV, against a gap of 1.81 eV without spin–orbit coupling.", "Within 0.3 eV of their bottom, the conduction bands have minima at X (3 valleys). Valleys with a barrier of under 15 meV between them count as one.", "The undoped values hang on the gap, and the coefficient above all on the assumption that electrons and holes have the same relaxation time. At 900 K they hold only for a perfect crystal, since a real one's defects can outnumber so few carriers. At 900 K the coefficient can be tens of μV/K off, since the sums count no state over 18 kT from the Fermi level. At 300 and 600 K the gap is too wide for the sums to give them.", "The highest power factor is sought among the dopings of 10¹⁷ to 10²¹ per cm³ that give the coefficient the carriers' own sign, and leave the Fermi level within 0.5 eV of the gap. At 900 K it is still rising at one of those limits. At 900 K its coefficient is under 100 μV/K in size, so the carriers' own conduction of heat would leave a poor thermoelectric."]}, "run_times": {"this_property": ["r²SCAN+SOC single point with band energies, 4 runs (2 atoms, 6×6×6 k-mesh): from 4 s (bands at 2 k-points) to 7 s (bands at 60 k-points) on 4 vCPUs, summing to 23 s.", "BoltzTraP2, band interpolation and Boltzmann transport (2 atoms, 10 bands, 156 irreducible k-points): 19 s on 4 vCPUs (AMD EPYC).", "BoltzTraP2, band interpolation and search for valleys (2 atoms, 10 bands, 156 irreducible k-points): 33 s on 4 vCPUs (AMD EPYC).", "Together these used 5.0 vCPU-minutes."]}}